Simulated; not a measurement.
{"material": "Mo₃Os on BeTe(001)", "family": "metallic compounds on III–V and II–VI semiconductors", "design": {"semiconductor": "BeTe", "face": "(001)", "contact": "Mo3Os"}, "name": "Mo₃Os on BeTe(001)", "semiconductor": "BeTe", "semiconductor_face": "(001)", "contact": "Mo3Os", "contact_structure": "relaxed from COD 1538575", "contact_space_group": "Pm-3n", "spin": "none, so any magnetic order is left out", "terminating_element": null, "segregated_element": null, "method": "Periodic cells of alternating semiconductor and contact, each with two interfaces and its own orientation of the contact, which takes the strain. The learned potential PET-MAD chose each cell's endings and arrangement. Our DFT code then relaxed all but the semiconductor's middle in r²SCAN (PAW, 480 eV). A barrier joins r²SCAN's Fermi level to the bulk's HSE06 band edges through the electrostatic potential in that middle, with spin–orbit coupling in the valence edge. It and the interface energy are means of the cell's two interfaces. The interface energy is against the bulk semiconductor and the strained contact, whose strain energy is the learned potential's, at the chemical potentials given, which are in the middle of any range that is left free, and against the pure element for any added atoms. That with no reservoir has each cell at the potentials that favour it least, of those that the two crystals allow. A relaxation has settled once its forces are under 0.12 eV/Å and the next step promises under 0.03 eV, or once they are under 0.35 eV/Å and two steps have gained under 0.03 eV.", "check_against_measurements": {"summary": "This method failed its comparison with measurements on such contacts. Against 47 published barriers of cleanly laid contacts on III–V crystals, nearly all pure metals and two on an antimony-covered face, it was 0.30 eV off (root mean square), and 0.19 eV too low on average. The difference between two contacts on one crystal was 0.22 eV off, which is worse than the 0.17 eV of predicting none, though the difference between two semiconductors under one metal did beat that. These compounds, the ordered alloys and interface energies are unchecked. So these values are this method's, and aren't known to be a real contact's.", "properties": {}}, "notes": ["with one cell, the barrier is that of the arrangement found, and another search could give a different one", "every interface is clean and at 0 K; the search lets the outer 3 to 4 Å of each crystal mix, which for a reactive metal can take up most or all of the contact, as that may be only 11 Å thick", "the search is short and can miss the lowest arrangement, and the barriers have no image lowering or band bending", "the k-mesh is shifted to leave out the zone's centre, so states at a band's very edge aren't sampled; a negative barrier means that the Fermi level lies in the band, and its size is rough", "VASP supplied the band edges' small steps from the k-mesh to the true extrema, and the spin–orbit shift", "the comparison with measurements above has no II–VI crystal; in a separate one, electron barriers on ZnS, ZnTe and CdTe were nearly 0.4 eV too low"], "caution": "Some of these results are doubtful; see the notes after them.", "electron_barrier_eV": 2.39, "hole_barrier_eV": 0.02, "hse06_band_gap_eV": 2.41, "interface_energy_J_per_m2": 1.8, "interface_energy_with_no_reservoir_J_per_m2": 2.07, "values_are": "means over the cells", "cells_without_a_result": 0, "barrier_standard_error_eV": 0.16, "barrier_standard_error_is": "from the difference between a cell's two interfaces", "chemical_potentials_against_the_elements_eV": {"Be": -0.47, "Te": -0.47, "Mo": 0.01, "Os": 0.01}, "cells": [{"contact_face": "(110)", "contact_strains_percent": [-1.4, -7.0], "area_angstrom2": 96.1, "formula": "Be47Mo65Os24Te54", "electron_barrier_eV": 2.39, "hole_barrier_eV": 0.02, "interface_energy_J_per_m2": 1.8, "rough_electron_barriers_at_the_semiconductors_upper_and_lower_faces_from_the_field_in_its_middle_eV": [2.55, 2.24], "k_mesh": [4, 2, 1], "largest_force_eV_per_angstrom": 0.128, "relaxation_settled": true, "thickest_mixed_layer_angstrom": 0.0, "contact_atoms": 89, "contact_atoms_over_3.6_angstrom_from_the_semiconductors": 60, "structure_from_the_learned_potential": {"lattice_angstrom": [[8.005, 0.0, 0.0], [0.0, 12.007, 0.0], [-2.321, 5.699, 38.691]], "species": ["Mo", "Mo", "Mo", "Mo", "Mo", "Mo", "Mo", "Mo", "Mo", "Mo", "Mo", "Mo", "Mo", "Mo", "Mo", "Mo", "Mo", "Mo", "Os", "Os", "Os", "Os", "Os", "Os", "Be", "Be", "Be", "Te", "Te", "Te", "Te", "Te", "Te", "Be", "Be", "Be", "Te", "Te", "Te", "Te", "Te", "Te", "Be", "Be", "Be", "Be", "Be", "Be", "Te", "Te", "Te", "Te", "Te", "Te", "Be", "Be", "Be", "Be", "Be", "Be", "Te", "Te", "Te", "Te", "Te", "Te", "Be", "Be", "Be", "Be", "Be", "Be", "Te", "Te", "Te", "Te", "Te", "Te", "Be", "Be", "Be", "Be", "Be", "Be", "Te", "Te", "Te", "Te", "Te", "Te", "Be", "Be", "Be", "Be", "Be", "Be", "Te", "Te", "Te", "Te", "Te", "Te", "Be", "Be", "Be", "Be", "Be", "Be", "Te", "Te", "Te", "Te", "Te", "Te", "Be", "Be", "Be", "Te", "Te", "Te", "Te", "Te", "Te", "Be", "Be", "Mo", "Mo", "Mo", "Mo", "Mo", "Mo", "Mo", "Mo", "Mo", "Mo", "Mo", "Os", "Os", "Os", "Os", "Os", "Os", "Mo", "Mo", "Mo", "Mo", "Mo", "Mo", "Mo", "Mo", "Mo", "Mo", "Mo", "Mo", "Mo", "Mo", "Mo", "Mo", "Mo", "Mo", "Os", "Os", "Os", "Os", "Os", "Os", "Mo", "Mo", "Mo", "Mo", "Mo", "Mo", "Mo", "Mo", "Mo", "Mo", "Mo", "Mo", "Mo", "Mo", "Mo", "Mo", "Mo", "Mo", "Os", "Os", "Os", "Os", "Os", "Os"], "cartesian_positions_angstrom": [[0.755, 11.509, -15.628], [3.476, 4.529, -15.672], [6.092, 3.5, -15.67], [6.168, 0.541, -15.642], [0.835, 8.569, -15.462], [3.412, 7.477, -15.488], [3.461, 12.034, -14.831], [2.11, 2.006, -14.853], [0.751, 3.986, -14.824], [4.777, 9.993, -14.747], [6.116, 8.012, -14.761], [-0.523, 6.053, -14.748], [2.204, 9.689, -13.654], [-0.68, 10.624, -13.787], [4.888, 5.423, -13.844], [2.022, 6.36, -13.645], [4.814, 2.421, -13.85], [-0.48, 1.574, -13.834], [2.787, 3.906, -13.091], [6.967, 4.091, -12.957], [5.214, 11.932, -12.944], [4.045, 7.968, -12.863], [1.515, 12.106, -12.959], [0.157, 8.099, -12.856], [6.04, 9.05, -12.462], [6.216, 6.871, -12.469], [2.11, 7.924, -11.453], [4.28, 10.086, -11.2], [0.117, 5.855, -11.319], [3.864, 5.736, -11.295], [3.335, 1.646, -11.637], [0.379, 10.233, -11.22], [7.742, 2.166, -11.156], [1.81, 2.132, -9.68], [6.176, 1.976, -9.328], [2.267, 10.144, -9.603], [6.046, 7.968, -8.658], [2.081, 7.984, -8.712], [5.979, 11.857, -8.449], [5.937, 4.119, -8.486], [1.985, 4.117, -8.459], [2.006, 0.113, -8.347], [-0.07, 8.006, -7.236], [4.156, 7.979, -7.22], [7.972, 4.014, -7.088], [3.974, 3.998, -7.052], [7.928, -0.009, -6.992], [4.069, 0.029, -6.972], [4.009, 2.024, -5.608], [3.999, 6.029, -5.668], [3.997, 9.968, -5.673], [-0.01, 2.017, -5.633], [0.007, 6.035, -5.682], [0.013, 9.962, -5.669], [6.004, 10.006, -4.245], [6.004, 2.001, -4.245], [6.004, 6.004, -4.245], [2.001, 10.006, -4.245], [2.001, 2.001, -4.245], [2.001, 6.004, -4.245], [6.004, 12.007, -2.83], [6.004, 4.002, -2.83], [6.004, 8.005, -2.83], [2.001, 12.007, -2.83], [2.001, 4.002, -2.83], [2.001, 8.005, -2.83], [0.0, 8.005, -1.415], [0.0, 0.0, -1.415], [0.0, 4.002, -1.415], [4.002, 8.005, -1.415], [4.002, 0.0, -1.415], [4.002, 4.002, -1.415], [0.0, 10.006, 0.0], [0.0, 2.001, 0.0], [0.0, 6.004, 0.0], [4.002, 10.006, 0.0], [4.002, 2.001, 0.0], [4.002, 6.004, 0.0], [2.001, 6.004, 1.415], [2.001, 10.006, 1.415], [2.001, 2.001, 1.415], [6.004, 6.004, 1.415], [6.004, 10.006, 1.415], [6.004, 2.001, 1.415], [2.001, 8.005, 2.83], [2.001, 12.007, 2.83], [2.001, 4.002, 2.83], [6.004, 8.005, 2.83], [6.004, 12.007, 2.83], [6.004, 4.002, 2.83], [4.002, 4.002, 4.245], [4.002, 8.005, 4.245], [4.002, 0.0, 4.245], [8.005, 4.002, 4.245], [8.005, 8.005, 4.245], [8.005, 0.0, 4.245], [3.996, 5.996, 5.658], [3.993, 10.013, 5.648], [4.013, 1.996, 5.65], [-0.016, 6.0, 5.635], [0.004, 10.015, 5.651], [8.015, 1.993, 5.644], [1.959, 5.989, 7.083], [5.997, 10.033, 7.088], [2.009, 1.979, 7.098], [6.024, 1.984, 7.101], [6.014, 5.968, 7.109], [2.001, 10.038, 7.117], [5.849, 8.015, 8.452], [2.064, 3.989, 8.477], [2.028, 7.999, 8.486], [6.166, 0.002, 8.53], [5.925, 3.954, 8.526], [1.967, 0.019, 8.565], [7.924, 8.081, 9.514], [4.081, 0.1, 9.604], [0.012, 3.975, 9.647], [4.272, 9.895, 11.178], [7.472, 5.979, 11.206], [3.338, 5.898, 11.176], [0.167, 9.98, 11.282], [4.317, 2.025, 11.445], [0.499, 2.212, 11.602], [1.464, 7.275, 12.366], [3.512, 11.949, 12.439], [2.277, 9.82, 13.071], [0.827, 11.973, 13.132], [3.88, 7.823, 13.086], [5.291, 5.641, 13.096], [6.618, 3.475, 13.254], [2.48, 2.274, 13.683], [2.512, 5.159, 13.718], [5.173, 10.296, 13.767], [7.7, 9.145, 13.86], [5.12, 1.122, 13.96], [7.881, 6.219, 13.941], [4.432, 3.688, 14.684], [1.814, 7.746, 14.701], [3.051, 11.761, 14.732], [5.827, 7.691, 14.726], [0.556, 3.666, 14.754], [7.12, 11.762, 14.864], [3.762, 6.18, 15.631], [3.85, 9.3, 15.657], [1.178, 1.279, 15.741], [1.08, 10.181, 15.715], [6.49, 5.192, 15.732], [6.461, 2.19, 15.77], [1.14, 5.699, 16.552], [3.812, 1.717, 16.589], [6.458, 9.714, 16.604], [2.511, 3.721, 16.647], [5.1, 11.699, 16.683], [7.803, 7.703, 16.649], [5.134, 7.212, 17.494], [7.834, 3.232, 17.538], [2.483, 11.236, 17.512], [2.456, 8.204, 17.467], [5.118, 4.191, 17.503], [7.816, 0.23, 17.578], [3.139, 5.725, 18.436], [5.809, 1.726, 18.481], [0.473, 9.731, 18.444], [7.137, 5.697, 18.45], [1.811, 1.716, 18.485], [4.456, 9.694, 18.454], [1.145, 4.215, 19.392], [3.809, 0.218, 19.395], [6.461, 8.21, 19.345], [1.142, 7.212, 19.347], [3.801, 3.208, 19.402], [6.469, 11.216, 19.389], [6.474, 3.709, 20.315], [1.138, 11.723, 20.307], [3.794, 7.709, 20.268], [7.809, 1.715, 20.332], [2.47, 9.722, 20.256], [5.129, 5.698, 20.263], [2.488, 5.211, 21.194], [5.163, 1.229, 21.241], [7.81, 9.233, 21.148], [7.8, 6.191, 21.16], [2.452, 2.198, 21.242], [5.125, 10.217, 21.188], [0.463, 3.687, 22.16], [3.134, 11.731, 22.126], [5.803, 7.696, 22.066], [4.484, 3.701, 22.15], [7.148, 11.748, 22.154], [1.805, 7.724, 22.087]]}, "structure_relaxed_in_r2scan": {"lattice_angstrom": [[8.005, 0.0, 0.0], [0.0, 12.007, 0.0], [-2.363, 5.729, 38.818]], "species": ["Mo", "Mo", "Mo", "Mo", "Mo", "Mo", "Mo", "Mo", "Mo", "Mo", "Mo", "Mo", "Mo", "Mo", "Mo", "Mo", "Mo", "Mo", "Os", "Os", "Os", "Os", "Os", "Os", "Be", "Be", "Be", "Te", "Te", "Te", "Te", "Te", "Te", "Be", "Be", "Be", "Te", "Te", "Te", "Te", "Te", "Te", "Be", "Be", "Be", "Be", "Be", "Be", "Te", "Te", "Te", "Te", "Te", "Te", "Be", "Be", "Be", "Be", "Be", "Be", "Te", "Te", "Te", "Te", "Te", "Te", "Be", "Be", "Be", "Be", "Be", "Be", "Te", "Te", "Te", "Te", "Te", "Te", "Be", "Be", "Be", "Be", "Be", "Be", "Te", "Te", "Te", "Te", "Te", "Te", "Be", "Be", "Be", "Be", "Be", "Be", "Te", "Te", "Te", "Te", "Te", "Te", "Be", "Be", "Be", "Be", "Be", "Be", "Te", "Te", "Te", "Te", "Te", "Te", "Be", "Be", "Be", "Te", "Te", "Te", "Te", "Te", "Te", "Be", "Be", "Mo", "Mo", "Mo", "Mo", "Mo", "Mo", "Mo", "Mo", "Mo", "Mo", "Mo", "Os", "Os", "Os", "Os", "Os", "Os", "Mo", "Mo", "Mo", "Mo", "Mo", "Mo", "Mo", "Mo", "Mo", "Mo", "Mo", "Mo", "Mo", "Mo", "Mo", "Mo", "Mo", "Mo", "Os", "Os", "Os", "Os", "Os", "Os", "Mo", "Mo", "Mo", "Mo", "Mo", "Mo", "Mo", "Mo", "Mo", "Mo", "Mo", "Mo", "Mo", "Mo", "Mo", "Mo", "Mo", "Mo", "Os", "Os", "Os", "Os", "Os", "Os"], "cartesian_positions_angstrom": [[0.814, 11.426, -15.707], [3.478, 4.51, -15.724], [6.141, 3.481, -15.715], [6.186, 0.466, -15.669], [0.854, 8.507, -15.528], [3.452, 7.449, -15.549], [3.51, 12.024, -14.993], [2.136, 1.961, -14.886], [0.727, 3.899, -14.983], [4.791, 9.942, -14.865], [6.108, 7.939, -14.842], [-0.414, 6.067, -14.788], [2.255, 9.701, -13.713], [-0.648, 10.673, -13.808], [4.971, 5.29, -13.854], [2.066, 6.247, -13.765], [4.822, 2.286, -13.958], [-0.444, 1.627, -13.901], [2.846, 3.872, -13.202], [7.064, 4.172, -13.001], [5.125, 11.749, -12.995], [4.077, 7.876, -12.951], [1.531, 12.079, -13.093], [0.174, 8.166, -12.96], [6.012, 9.061, -12.594], [6.272, 6.865, -12.548], [2.111, 7.858, -11.618], [4.31, 9.932, -11.127], [0.139, 5.941, -11.308], [3.892, 5.687, -11.336], [3.384, 1.578, -11.633], [0.406, 10.269, -11.246], [7.763, 2.178, -11.196], [1.823, 2.087, -9.692], [6.196, 1.994, -9.373], [2.244, 10.112, -9.604], [6.018, 7.895, -8.636], [2.058, 7.974, -8.672], [5.985, 11.898, -8.441], [5.94, 4.112, -8.453], [1.986, 4.082, -8.48], [2.01, 0.09, -8.356], [-0.047, 8.025, -7.208], [4.094, 7.979, -7.182], [7.991, 4.005, -7.079], [3.957, 3.994, -7.046], [7.946, -0.001, -6.993], [4.064, 0.033, -6.975], [4.006, 2.022, -5.611], [3.995, 6.017, -5.667], [4.0, 9.974, -5.677], [-0.008, 2.016, -5.634], [0.002, 6.029, -5.693], [0.005, 9.973, -5.672], [6.004, 10.006, -4.245], [6.004, 2.001, -4.245], [6.004, 6.004, -4.245], [2.001, 10.006, -4.245], [2.001, 2.001, -4.245], [2.001, 6.004, -4.245], [6.004, 12.007, -2.83], [6.004, 4.002, -2.83], [6.004, 8.005, -2.83], [2.001, 12.007, -2.83], [2.001, 4.002, -2.83], [2.001, 8.005, -2.83], [0.0, 8.005, -1.415], [0.0, 0.0, -1.415], [0.0, 4.002, -1.415], [4.002, 8.005, -1.415], [4.002, 0.0, -1.415], [4.002, 4.002, -1.415], [0.0, 10.006, 0.0], [0.0, 2.001, 0.0], [0.0, 6.004, 0.0], [4.002, 10.006, 0.0], [4.002, 2.001, 0.0], [4.002, 6.004, 0.0], [2.001, 6.004, 1.415], [2.001, 10.006, 1.415], [2.001, 2.001, 1.415], [6.004, 6.004, 1.415], [6.004, 10.006, 1.415], [6.004, 2.001, 1.415], [2.001, 8.005, 2.83], [2.001, 12.007, 2.83], [2.001, 4.002, 2.83], [6.004, 8.005, 2.83], [6.004, 12.007, 2.83], [6.004, 4.002, 2.83], [4.002, 4.002, 4.245], [4.002, 8.005, 4.245], [4.002, 0.0, 4.245], [8.005, 4.002, 4.245], [8.005, 8.005, 4.245], [8.005, 0.0, 4.245], [4.011, 6.001, 5.661], [4.021, 10.017, 5.642], [4.012, 1.997, 5.647], [-0.005, 6.004, 5.639], [0.013, 10.021, 5.656], [8.017, 1.995, 5.642], [1.978, 5.999, 7.053], [6.004, 10.032, 7.082], [2.013, 1.987, 7.069], [6.023, 1.976, 7.064], [6.035, 5.964, 7.087], [2.039, 10.068, 7.068], [5.899, 7.998, 8.493], [2.059, 4.003, 8.457], [2.119, 8.031, 8.443], [6.178, 0.009, 8.524], [5.909, 3.947, 8.49], [1.976, 0.031, 8.544], [8.02, 8.399, 9.262], [4.088, 0.182, 9.532], [0.001, 3.862, 9.551], [4.236, 9.875, 11.178], [7.316, 5.694, 11.348], [3.218, 5.904, 11.234], [0.126, 9.911, 11.339], [4.323, 2.035, 11.464], [0.462, 2.123, 11.566], [1.433, 7.239, 12.42], [3.515, 11.944, 12.42], [2.273, 9.814, 13.112], [0.822, 11.961, 13.166], [3.879, 7.827, 13.101], [5.216, 5.598, 13.167], [6.61, 3.482, 13.205], [2.372, 2.275, 13.653], [2.507, 5.113, 13.803], [5.123, 10.281, 13.784], [7.687, 9.077, 13.907], [5.105, 1.119, 13.967], [7.832, 6.241, 13.972], [4.462, 3.678, 14.758], [1.821, 7.77, 14.695], [3.055, 11.735, 14.717], [5.787, 7.65, 14.758], [0.503, 3.679, 14.812], [7.076, 11.731, 14.863], [3.73, 6.18, 15.732], [3.864, 9.266, 15.749], [1.144, 1.263, 15.71], [1.064, 10.166, 15.755], [6.484, 5.19, 15.818], [6.468, 2.169, 15.797], [1.138, 5.716, 16.465], [3.781, 1.699, 16.545], [6.446, 9.696, 16.537], [2.499, 3.718, 16.755], [5.089, 11.691, 16.743], [7.79, 7.689, 16.805], [5.121, 7.221, 17.546], [7.809, 3.201, 17.573], [2.477, 11.202, 17.534], [2.427, 8.194, 17.492], [5.092, 4.191, 17.563], [7.823, 0.228, 17.582], [3.105, 5.724, 18.505], [5.795, 1.699, 18.492], [0.436, 9.747, 18.509], [7.141, 5.658, 18.512], [1.805, 1.698, 18.487], [4.456, 9.688, 18.53], [1.133, 4.195, 19.437], [3.774, 0.226, 19.445], [6.441, 8.191, 19.392], [1.152, 7.182, 19.383], [3.82, 3.183, 19.459], [6.454, 11.191, 19.388], [6.472, 3.686, 20.399], [1.154, 11.73, 20.393], [3.81, 7.714, 20.376], [7.772, 1.681, 20.386], [2.444, 9.705, 20.253], [5.096, 5.648, 20.266], [2.51, 5.195, 21.248], [5.162, 1.229, 21.256], [7.808, 9.2, 21.212], [7.79, 6.183, 21.212], [2.413, 2.17, 21.244], [5.098, 10.238, 21.257], [0.464, 3.665, 22.202], [3.134, 11.708, 22.222], [5.806, 7.63, 22.111], [4.47, 3.665, 22.256], [7.138, 11.716, 22.174], [1.797, 7.753, 22.134]]}}], "notes_on_the_results": {"notes": ["in cell 1 the two interfaces together are rich in the semiconductor's anions, as the search could choose among a face's endings and add atoms; a real contact with fewer to draw on could have another barrier", "at hole barriers under 0.00 eV the Fermi level is inside r²SCAN's own valence band, whose holes may hold the barrier up", "the search could add or remove atoms at the chemical potentials given, as if from a reservoir, and the interface energy includes what that gained; had the two crystals been their only source, with pure elements left over, the same cells would give 2.07 J/m², or less if those elements reacted in turn"]}, "run_times": ["structure search with the learned potential PET-MAD (190 atoms): 1,107 s on 16 vCPUs (AMD EPYC).", "r²SCAN relaxation in our DFT code (190 atoms): 1,024 s on 16 vCPUs (Intel Xeon).", "r²SCAN single point in our DFT code (190 atoms): 512 s on 60 vCPUs (Intel Xeon)."]}